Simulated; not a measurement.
{"formula": "Y2Pd4P3", "space_group": "I-4m2", "property": "orbital make-up of the electronic states", "method": {"name": "r²SCAN, with Löwdin's projections of the states", "program": "our DFT code", "known_error": "In our tests on 61 crystals, our DFT code and VASP agreed within 0.05 eV on a centre and 1 point on a share nine times in ten, but another choice of orbitals often changes a share by 10 to 60% of itself, and typically moves a centre by 0.1 eV, or by 0.3 for an early metal's d and 0.7 for a metal's p."}, "notes": ["Our DFT code projects the states on free atoms' orbitals, made orthogonal by Löwdin's method, and our own script averages over energy, so counts and shares are approximate.", "A shell's centre is the mean energy of the middle 80% of its filled states, over all its element's atoms, and its marks are the means around their 10% and 90% points. Its count includes its share of the bonds, so a formally empty shell has one too.", "Energies are from the Fermi level, and states are counted down to −12 eV, or −17 for Y 4d and P 3p. A shell may have gaps between its marks, so its centre is a mean and needn't be a level. Weight in a distant band can pull a mark far out, and the centre too.", "Densities of states are of both spins, and are converged to about 5%, except beside narrow peaks and in dips. Those at the Fermi level are averaged over about 0.1 eV, so beside a steep edge they take in its tail.", "The rest of the states lies in shells that aren't named, such as most elements' outer s, or in no orbital, as between the atoms. Most metals' empty p shells aren't projected on, so their neighbours' counts and shares take in part of that weight.", "The d shell of Y is wide enough to take in part of the neighbours' states, so its weight in the filled states and at the Fermi level can be too high."], "values": {"filled_shells": {"Y 4d": {"electrons_per_atom": 2.0, "centre_eV": -3.18, "lower_mark_eV": null, "upper_mark_eV": -0.6}, "Pd 4d": {"electrons_per_atom": 9.2, "centre_eV": -3.99, "lower_mark_eV": -6.1, "upper_mark_eV": -2.0}, "P 3p": {"electrons_per_atom": 3.8, "centre_eV": -4.55, "lower_mark_eV": -6.8, "upper_mark_eV": -1.2}}, "states_at_the_fermi_level_per_eV_per_atom": 0.2, "mean_states_per_eV_per_atom_in_ranges_from_the_fermi_level": {"−1.5 to 0 eV": 0.37, "−0.3 to 0 eV": 0.21, "0 to 0.3 eV": 0.19, "0 to 1.5 eV": 0.39}, "shares_at_the_fermi_level_percent": {"Y 4d": 41, "Pd 4d": 24, "P 3p": 21, "the rest": 15}, "states_at_the_fermi_level_per_eV_per_atom_of_its_element": {"Y 4d": 0.38, "Pd 4d": 0.11, "P 3p": 0.13}}, "structure": {"cell": {"a": 4.081, "c": 19.013}, "sites": [["Y", "4e", 0, 0, 0.1279], ["Pd", "4e", 0, 0, 0.3026], ["Pd", "4f", 0, 0.5, 0.0016], ["P", "2c", 0, 0.5, 0.25], ["P", "4e", 0, 0, 0.4245]], "relaxed_in": "r²SCAN", "starting_structure": "a calculated one, made by putting other elements into a structure from the Materials Project or the Crystallography Open Database and relaxing it with the learned potential PET-OMat"}, "ground_state": {"method": "r²SCAN", "program": "our DFT code", "energy_above_hull_meV_per_atom": 12, "magnetic_order": "none"}, "notes_on_the_results": {"notes": ["Part of Y 4d lies far down, among the s bands, which pull its lower mark down to −8.6 eV, so that isn't given as a value.", "Within 1.5 eV of the Fermi level the density of states, per eV and atom and averaged over about 0.1 eV, is highest (0.70) at −0.75 eV. It stays above half of that from −1.03 to −0.48 eV. Within 1.5 eV of the Fermi level it is lowest (0.18) at +0.15 eV."]}, "run_times": {"this_property": ["Our DFT code, r²SCAN single point with density of states (9 atoms, 9×9×9 k-mesh, 17×17×17 k-mesh for the density of states): 40 s on 16 vCPUs (AMD EPYC)."]}}